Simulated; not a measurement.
{"formula": "ZnFe3(P2O7)2", "space_group": "P2_1/c", "property": "band gap and magnetic moments under pressure", "method": {"name": "r²SCAN+U (U = 2.5 eV on Fe), from cells of slightly less and more volume with the shape and atoms relaxed, at 0 K", "program": "dft", "known_error": "In our tests of r²SCAN on nine mostly stiff crystals without moments, the gap's dE/d ln V was on average 1.0 eV from the measured one and its dE/dP 7 meV per GPa, though a soft crystal's error per GPa can be many times that, and those tests say nothing of a magnet's slopes."}, "notes": ["The remaining notes are on the crystal's structure and ground state.", "In our tests on oxides, the gap in r²SCAN with a U missed measured ones by 0.5 eV on average, and was about as often too wide as too narrow.", "r²SCAN+U can choose the wrong magnetic order, or give one to a crystal that really has none."], "caution": "The crystal's structure or ground state is in some doubt; see the notes after the results.", "values": {"gap_slope_with_pressure_meV_per_GPa": 44.2, "gap_slope_with_log_volume_eV": -4.67, "least_direct_gap_slope_with_log_volume_eV": -4.62, "log_moment_slope_with_log_volume": 0.04, "hydrostatic_bulk_modulus_GPa": 106}, "structure": {"cell": {"a": 7.194, "b": 7.413, "c": 9.64, "beta": 112.11}, "sites": [["Zn", "2a", 0, 0, 0], ["Fe", "2b", 0.5, 0, 0], ["Fe", "4e", 0.3145, 0.1325, 0.4837], ["P", "4e", 0.076, 0.0874, 0.7013], ["P", "4e", 0.3568, 0.7036, 0.1871], ["O", "4e", 0.1324, 0.2337, 0.6141], ["O", "4e", 0.1428, 0.5525, 0.8396], ["O", "4e", 0.1515, 0.6023, 0.161], ["O", "4e", 0.1838, 0.1092, 0.8735], ["O", "4e", 0.2933, 0.6175, 0.6053], ["O", "4e", 0.4725, 0.5882, 0.1178], ["O", "4e", 0.4638, 0.71, 0.3581]], "relaxed_in": "r²SCAN+U (U = 2.5 eV on Fe)", "starting_structure": "a calculated one from the Materials Project"}, "ground_state": {"method": "r²SCAN+U", "program": "dft", "energy_above_hull_meV_per_atom": 50, "band_gap_eV": 2.59, "magnetic_order": "ferrimagnetic", "kind_of_order_is_decided_in_this_method": false}, "notes_on_the_results": {"notes": ["With 2% less and more volume (steps of 0.02 in ln V), and the shape and atoms relaxed, in the same magnetic order, the pressure changes by +2.34 and −1.88 GPa, which is a bulk modulus of 106 GPa. Each 1% of volume changes a by 0.29%, b by 0.52% and c by 0.10%, and the angles too.", "The r²SCAN+U gap changes by +94 meV when squeezed and by −92 meV when stretched, so dE/d ln V is −4.67 eV and dE/dP is 44.2 meV per GPa.", "The least direct gap changes by +94 meV when squeezed and by −91 meV when stretched, so its dE/d ln V is −4.62 eV and its dE/dP is 43.8 meV per GPa.", "The integral of the spin density's size, which is 0.54 μB per atom, changes by −0.09% when squeezed and by +0.09% when stretched, so d ln m/d ln V is 0.04. The net moment doesn't change.", "The remaining notes are on the crystal's structure and ground state.", "The magnetic order is undecided, since the lowest states are too close to rank with confidence."]}, "run_times": {"this_property": ["r²SCAN+U relaxation in a fixed cell, 9 runs (44 atoms, 90 k-points, spin-polarised): from 4.5 min (6 steps) to 12 min (7 steps) on 16 vCPUs (Intel Xeon), summing to 63 min.", "r²SCAN+U single point with band energies, 3 runs (44 atoms, 90 k-points, spin-polarised): from 1.7 min to 2.5 min (both of those: bands at 38 k-points) on 16 vCPUs (Intel Xeon), summing to 6.3 min.", "Together these used 19 vCPU-hours."]}}